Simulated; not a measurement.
{"material": "amorphous Zn₀.₉Al₀.₁O₁.₀₅ on 4H-SiC", "family": "amorphous insulators on GaN and silicon carbide", "design": {"channel": "4H-SiC", "host": "Zn", "guest": "Al", "share": 0.1, "nitrogen": 0}, "what": "one periodic stack of amorphous Zn₀.₉Al₀.₁O₁.₀₅ and 4H-SiC(0001), with two interfaces", "formula": "Al6Zn57C120H24O78Si120", "method": "Quenched from the melt with the learned potential PET-MAD, and partly relaxed in r²SCAN with the channel's inner planes held. The barriers use this stack's line-up, HSE06 edges for the channel, and dielectric-dependent PBE0 edges for the vibrating glass. The channel is two mirrored halves, whose backs are capped with hydrogen and face each other across a gap.", "check_against_measurements": {"summary": "Barriers for holes were compared with 18 photoemission values from three groups, mostly of simple oxides on GaN. A change of insulator within one group's values was 0.63 eV off, against 1.03 eV for predicting no change, but among the metal oxides alone it was hardly better than predicting no change. Barriers for electrons failed the same check (1.6 eV off, no better than no change), and oxynitrides, the interface's own dipole and the other properties are unchecked.", "properties": {"barrier for holes": {"bar": "missed, with an error in a change of 0.63 eV, where 0.5 was allowed and predicting no change gives 1.03", "least_change_taken_as_resolved": "0.65 eV"}}, "failed": {"barrier for electrons": "an error in a change of 1.63 eV, against a bar of 0.50 and 1.60 for predicting no change"}}, "known_limit": "Against 12 measured cases on GaN and SiC, ten of this method's conduction edges were within about 0.8 eV, as often high as low. MgO's was about 3 eV too low, and that of an oxide of Al and Ti 1.5 eV too high. So a change in the barrier for electrons between insulators was no better than predicting none.", "caveats": ["By our own rule, a cell is partly crystallised if its cations' strongest Bragg peak is over half a perfect crystal's. Glassy ones have 0.15 to 0.4 of it, and some lie between.", "The hybrid's gaps of these glasses can miss those of real films by about 2 eV either way. Silica's is 9.9 eV against a measured 8.9 (Afanas'ev and Stesmans, 2000), and MgO's barriers on GaN are 2.3 eV for holes and 0.1 for electrons, against a measured 1.2 and 2.8 (Supardan and colleagues, 2019)."], "quench_ps": 14.7, "partly_crystallised": false, "strongest_bragg_peak_of_the_cations": 0.174, "barriers_ev": {"electrons": -1.825, "holes": 2.031}, "r2scan_gap_at_one_k_point_ev": 0.826, "largest_force_left_ev_angstrom": 0.386, "structure_from_learned_potential": {"lattice_angstrom": [[9.228, 5.328, 0.0], [-9.228, 5.328, 0.0], [0.0, 0.0, 47.767]], "sites_fractional": [["Si", 0.9998, 0.4991, 0.5742], ["Si", 0.1661, 0.8351, 0.5743], ["Si", 0.0002, 1.0, 0.5734], ["Si", 0.1668, 0.3318, 0.5742], ["Si", 0.3325, 0.6682, 0.5741], ["Si", 0.3342, 0.1664, 0.5733], ["Si", 0.5029, 0.5048, 0.5736], ["Si", 0.6664, 0.8368, 0.5743], ["Si", 0.502, 0.0012, 0.5744], ["Si", 0.6703, 0.3361, 0.5736], ["Si", 0.8349, 0.6671, 0.5737], ["Si", 0.8327, 0.1646, 0.5748], ["C", 0.1664, 0.6678, 0.5612], ["C", 0.3354, 0.0003, 0.5609], ["C", 0.1676, 0.1664, 0.5606], ["C", 0.3336, 0.5016, 0.5611], ["C", 0.4998, 0.8343, 0.5611], ["C", 0.5015, 0.3355, 0.5611], ["C", 0.6683, 0.6708, 0.5608], ["C", 0.8332, 0.0001, 0.5608], ["C", 0.6672, 0.167, 0.561], ["C", 0.8348, 0.501, 0.5603], ["C", 0.0009, 0.834, 0.5604], ["C", 0.9994, 0.3312, 0.5611], ["Si", 0.1665, 0.6668, 0.5214], ["Si", 0.3338, 0.9999, 0.5212], ["Si", 0.1667, 0.1666, 0.5211], ["Si", 0.3332, 0.5004, 0.5213], ["Si", 0.4999, 0.8334, 0.5212], ["Si", 0.5003, 0.3338, 0.5212], ["Si", 0.6669, 0.6677, 0.5212], ["Si", 0.8332, 0.9999, 0.5212], ["Si", 0.6667, 0.1667, 0.5213], ["Si", 0.8337, 0.5002, 0.5211], ["Si", 0.0002, 0.8333, 0.5211], ["Si", 0.9996, 0.3326, 0.5214], ["C", 0.1667, 0.5, 0.5079], ["C", 0.3333, 0.8333, 0.5079], ["C", 0.1667, 1.0, 0.5079], ["C", 0.3333, 0.3333, 0.5079], ["C", 0.5, 0.6667, 0.5079], ["C", 0.5, 0.1667, 0.5079], ["C", 0.6667, 0.5, 0.5079], ["C", 0.8333, 0.8333, 0.5079], ["C", 0.6667, 1.0, 0.5079], ["C", 0.8333, 0.3333, 0.5079], ["C", 0.0, 0.6667, 0.5079], ["C", 0.0, 0.1667, 0.5079], ["Si", 0.1667, 0.5, 0.4683], ["Si", 0.3333, 0.8333, 0.4683], ["Si", 0.1667, 1.0, 0.4683], ["Si", 0.3333, 0.3333, 0.4683], ["Si", 0.5, 0.6667, 0.4683], ["Si", 0.5, 0.1667, 0.4683], ["Si", 0.6667, 0.5, 0.4683], ["Si", 0.8333, 0.8333, 0.4683], ["Si", 0.6667, 1.0, 0.4683], ["Si", 0.8333, 0.3333, 0.4683], ["Si", 0.0, 0.6667, 0.4683], ["Si", 0.0, 0.1667, 0.4683], ["C", 0.1667, 0.6667, 0.4551], ["C", 0.3333, 0.0, 0.4551], ["C", 0.1667, 0.1667, 0.4551], ["C", 0.3333, 0.5, 0.4551], ["C", 0.5, 0.8333, 0.4551], ["C", 0.5, 0.3333, 0.4551], ["C", 0.6667, 0.6667, 0.4551], ["C", 0.8333, 0.0, 0.4551], ["C", 0.6667, 0.1667, 0.4551], ["C", 0.8333, 0.5, 0.4551], ["C", 0.0, 0.8333, 0.4551], ["C", 0.0, 0.3333, 0.4551], ["Si", 0.1667, 0.6667, 0.4156], ["Si", 0.3333, 0.0, 0.4156], ["Si", 0.1667, 0.1667, 0.4156], ["Si", 0.3333, 0.5, 0.4156], ["Si", 0.5, 0.8333, 0.4156], ["Si", 0.5, 0.3333, 0.4156], ["Si", 0.6667, 0.6667, 0.4156], ["Si", 0.8333, 0.0, 0.4156], ["Si", 0.6667, 0.1667, 0.4156], ["Si", 0.8333, 0.5, 0.4156], ["Si", 0.0, 0.8333, 0.4156], ["Si", 0.0, 0.3333, 0.4156], ["C", 1.0, 0.5, 0.4025], ["C", 0.1667, 0.8333, 0.4025], ["C", 0.0, 0.0, 0.4025], ["C", 0.1667, 0.3333, 0.4025], ["C", 0.3333, 0.6667, 0.4025], ["C", 0.3333, 0.1667, 0.4025], ["C", 0.5, 0.5, 0.4025], ["C", 0.6667, 0.8333, 0.4025], ["C", 0.5, 1.0, 0.4025], ["C", 0.6667, 0.3333, 0.4025], ["C", 0.8333, 0.6667, 0.4025], ["C", 0.8333, 0.1667, 0.4025], ["Si", 1.0, 0.5, 0.3629], ["Si", 0.1667, 0.8333, 0.3629], ["Si", 0.0, 0.0, 0.3629], ["Si", 0.1667, 0.3333, 0.3629], ["Si", 0.3333, 0.6667, 0.3629], ["Si", 0.3333, 0.1667, 0.3629], ["Si", 0.5, 0.5, 0.3629], ["Si", 0.6667, 0.8333, 0.3629], ["Si", 0.5, 1.0, 0.3629], ["Si", 0.6667, 0.3333, 0.3629], ["Si", 0.8333, 0.6667, 0.3629], ["Si", 0.8333, 0.1667, 0.3629], ["C", 0.1667, 0.6667, 0.3497], ["C", 0.3333, 0.0, 0.3497], ["C", 0.1667, 0.1667, 0.3497], ["C", 0.3333, 0.5, 0.3497], ["C", 0.5, 0.8333, 0.3497], ["C", 0.5, 0.3333, 0.3497], ["C", 0.6667, 0.6667, 0.3497], ["C", 0.8333, 0.0, 0.3497], ["C", 0.6667, 0.1667, 0.3497], ["C", 0.8333, 0.5, 0.3497], ["C", 0.0, 0.8333, 0.3497], ["C", 0.0, 0.3333, 0.3497], ["H", 0.1667, 0.6667, 0.3273], ["H", 0.3333, 0.0, 0.3273], ["H", 0.1667, 0.1667, 0.3273], ["H", 0.3333, 0.5, 0.3273], ["H", 0.5, 0.8333, 0.3273], ["H", 0.5, 0.3333, 0.3273], ["H", 0.6667, 0.6667, 0.3273], ["H", 0.8333, 0.0, 0.3273], ["H", 0.6667, 0.1667, 0.3273], ["H", 0.8333, 0.5, 0.3273], ["H", 0.0, 0.8333, 0.3273], ["H", 0.0, 0.3333, 0.3273], ["Si", 0.0, 0.5028, 0.0002], ["Si", 0.1685, 0.8358, 0.9995], ["Si", 0.0009, 0.9989, 0.9991], ["Si", 0.166, 0.3352, 0.9991], ["Si", 0.3349, 0.6698, 0.9998], ["Si", 0.3368, 0.1707, 0.0003], ["Si", 0.4994, 0.5005, 0.0005], ["Si", 0.6666, 0.8353, 0.9996], ["Si", 0.5044, 0.0059, 0.9994], ["Si", 0.6692, 0.3357, 0.0007], ["Si", 0.8314, 0.6679, 0.9999], ["Si", 0.8349, 0.1688, 0.0007], ["C", 0.168, 0.6693, 0.013], ["C", 0.3352, 0.0023, 0.0126], ["C", 0.1667, 0.1681, 0.0123], ["C", 0.3323, 0.5009, 0.0127], ["C", 0.5009, 0.8367, 0.0128], ["C", 0.5018, 0.3357, 0.0137], ["C", 0.6658, 0.6685, 0.0132], ["C", 0.835, 0.0006, 0.0126], ["C", 0.6689, 0.1692, 0.0137], ["C", 0.8343, 0.5029, 0.0133], ["C", 0.0005, 0.834, 0.0128], ["C", 0.0013, 0.3361, 0.0132], ["Si", 0.167, 0.6673, 0.0525], ["Si", 0.3336, 0.0001, 0.0524], ["Si", 0.1664, 0.1669, 0.0523], ["Si", 0.3328, 0.5, 0.0525], ["Si", 0.5001, 0.834, 0.0524], ["Si", 0.5003, 0.3337, 0.0529], ["Si", 0.6666, 0.6671, 0.0526], ["Si", 0.8337, 0.9998, 0.0524], ["Si", 0.6669, 0.1669, 0.0528], ["Si", 0.8336, 0.5006, 0.0527], ["Si", 0.0001, 0.8335, 0.0524], ["Si", 0.0004, 0.334, 0.0526], ["C", 0.1667, 0.5, 0.0658], ["C", 0.3333, 0.8333, 0.0658], ["C", 0.1667, 1.0, 0.0658], ["C", 0.3333, 0.3333, 0.0658], ["C", 0.5, 0.6667, 0.0658], ["C", 0.5, 0.1667, 0.0658], ["C", 0.6667, 0.5, 0.0658], ["C", 0.8333, 0.8333, 0.0658], ["C", 0.6667, 1.0, 0.0658], ["C", 0.8333, 0.3333, 0.0658], ["C", 0.0, 0.6667, 0.0658], ["C", 0.0, 0.1667, 0.0658], ["Si", 0.1667, 0.5, 0.1054], ["Si", 0.3333, 0.8333, 0.1054], ["Si", 0.1667, 1.0, 0.1054], ["Si", 0.3333, 0.3333, 0.1054], ["Si", 0.5, 0.6667, 0.1054], ["Si", 0.5, 0.1667, 0.1054], ["Si", 0.6667, 0.5, 0.1054], ["Si", 0.8333, 0.8333, 0.1054], ["Si", 0.6667, 1.0, 0.1054], ["Si", 0.8333, 0.3333, 0.1054], ["Si", 0.0, 0.6667, 0.1054], ["Si", 0.0, 0.1667, 0.1054], ["C", 0.1667, 0.6667, 0.1186], ["C", 0.3333, 0.0, 0.1186], ["C", 0.1667, 0.1667, 0.1186], ["C", 0.3333, 0.5, 0.1186], ["C", 0.5, 0.8333, 0.1186], ["C", 0.5, 0.3333, 0.1186], ["C", 0.6667, 0.6667, 0.1186], ["C", 0.8333, 0.0, 0.1186], ["C", 0.6667, 0.1667, 0.1186], ["C", 0.8333, 0.5, 0.1186], ["C", 0.0, 0.8333, 0.1186], ["C", 0.0, 0.3333, 0.1186], ["Si", 0.1667, 0.6667, 0.1581], ["Si", 0.3333, 0.0, 0.1581], ["Si", 0.1667, 0.1667, 0.1581], ["Si", 0.3333, 0.5, 0.1581], ["Si", 0.5, 0.8333, 0.1581], ["Si", 0.5, 0.3333, 0.1581], ["Si", 0.6667, 0.6667, 0.1581], ["Si", 0.8333, 0.0, 0.1581], ["Si", 0.6667, 0.1667, 0.1581], ["Si", 0.8333, 0.5, 0.1581], ["Si", 0.0, 0.8333, 0.1581], ["Si", 0.0, 0.3333, 0.1581], ["C", 1.0, 0.5, 0.1712], ["C", 0.1667, 0.8333, 0.1712], ["C", 0.0, 0.0, 0.1712], ["C", 0.1667, 0.3333, 0.1712], ["C", 0.3333, 0.6667, 0.1712], ["C", 0.3333, 0.1667, 0.1712], ["C", 0.5, 0.5, 0.1712], ["C", 0.6667, 0.8333, 0.1712], ["C", 0.5, 1.0, 0.1712], ["C", 0.6667, 0.3333, 0.1712], ["C", 0.8333, 0.6667, 0.1712], ["C", 0.8333, 0.1667, 0.1712], ["Si", 1.0, 0.5, 0.2108], ["Si", 0.1667, 0.8333, 0.2108], ["Si", 0.0, 0.0, 0.2108], ["Si", 0.1667, 0.3333, 0.2108], ["Si", 0.3333, 0.6667, 0.2108], ["Si", 0.3333, 0.1667, 0.2108], ["Si", 0.5, 0.5, 0.2108], ["Si", 0.6667, 0.8333, 0.2108], ["Si", 0.5, 1.0, 0.2108], ["Si", 0.6667, 0.3333, 0.2108], ["Si", 0.8333, 0.6667, 0.2108], ["Si", 0.8333, 0.1667, 0.2108], ["C", 0.1667, 0.6667, 0.224], ["C", 0.3333, 0.0, 0.224], ["C", 0.1667, 0.1667, 0.224], ["C", 0.3333, 0.5, 0.224], ["C", 0.5, 0.8333, 0.224], ["C", 0.5, 0.3333, 0.224], ["C", 0.6667, 0.6667, 0.224], ["C", 0.8333, 0.0, 0.224], ["C", 0.6667, 0.1667, 0.224], ["C", 0.8333, 0.5, 0.224], ["C", 0.0, 0.8333, 0.224], ["C", 0.0, 0.3333, 0.224], ["H", 0.1667, 0.6667, 0.2464], ["H", 0.3333, 0.0, 0.2464], ["H", 0.1667, 0.1667, 0.2464], ["H", 0.3333, 0.5, 0.2464], ["H", 0.5, 0.8333, 0.2464], ["H", 0.5, 0.3333, 0.2464], ["H", 0.6667, 0.6667, 0.2464], ["H", 0.8333, 0.0, 0.2464], ["H", 0.6667, 0.1667, 0.2464], ["H", 0.8333, 0.5, 0.2464], ["H", 0.0, 0.8333, 0.2464], ["H", 0.0, 0.3333, 0.2464], ["O", 0.5215, 0.8713, 0.9074], ["Zn", 0.6881, 0.0254, 0.8307], ["Zn", 0.9971, 0.3261, 0.8257], ["Zn", 0.6905, 0.8283, 0.6815], ["O", 0.1292, 0.0325, 0.6668], ["O", 0.0263, 0.4243, 0.6613], ["Al", 0.7825, 0.6373, 0.6819], ["Zn", 0.4132, 0.8493, 0.7919], ["O", 0.9781, 0.0272, 0.8046], ["O", 0.462, 0.54, 0.7721], ["O", 0.0451, 0.5211, 0.8228], ["O", 0.5368, 0.8399, 0.6596], ["O", 0.7611, 0.4724, 0.6693], ["O", 0.8309, 0.6659, 0.6076], ["O", 0.3837, 0.3458, 0.8593], ["Zn", 0.1714, 0.5117, 0.9462], ["Zn", 0.8817, 0.8728, 0.9259], ["O", 0.1651, 0.839, 0.965], ["Al", 0.4385, 0.2514, 0.8374], ["Zn", 0.3799, 0.244, 0.8931], ["O", 0.8186, 0.1509, 0.6091], ["Zn", 0.0096, 0.1151, 0.8769], ["Zn", 0.6472, 0.6582, 0.9473], ["O", 0.075, 0.2607, 0.7028], ["Zn", 0.9969, 0.6654, 0.9462], ["O", 0.4809, 0.3179, 0.6506], ["O", 0.0816, 0.337, 0.7568], ["O", 0.668, 0.3323, 0.9666], ["O", 0.2707, 0.6844, 0.7758], ["O", 0.5787, 0.3347, 0.8127], ["O", 0.6934, 0.6874, 0.7079], ["O", 0.7122, 0.7097, 0.8102], ["O", 0.8532, 0.3505, 0.7143], ["O", 0.1174, 0.5496, 0.9107], ["O", 0.4897, 0.1653, 0.8641], ["Zn", 0.8376, 0.8382, 0.6266], ["O", 0.8204, 0.9966, 0.6581], ["Al", 0.4168, 0.8347, 0.6871], ["Zn", 0.1652, 0.49, 0.6299], ["Zn", 0.008, 0.1147, 0.6737], ["O", 0.5104, 0.5143, 0.608], ["Zn", 0.6927, 0.1904, 0.9458], ["Zn", 0.0597, 0.6233, 0.7895], ["Zn", 0.6093, 0.4942, 0.7905], ["O", 0.3372, 0.6717, 0.9654], ["Zn", 0.2043, 0.7058, 0.7357], ["O", 0.9622, 0.7524, 0.9142], ["O", 0.2931, 0.6684, 0.7041], ["Zn", 0.3407, 0.346, 0.6291], ["Zn", 0.965, 0.5229, 0.6849], ["O", 0.52, 0.0161, 0.9651], ["Zn", 0.9004, 0.8193, 0.7897], ["O", 0.5077, 0.9994, 0.6098], ["O", 0.9063, 0.0549, 0.9131], ["O", 0.83, 0.1052, 0.7417], ["Zn", 0.4964, 0.6649, 0.6341], ["O", 0.2876, 0.1032, 0.822], ["Zn", 0.1242, 0.975, 0.7472], ["Zn", 0.4273, 0.0741, 0.7267], ["Zn", 0.1027, 0.9473, 0.8294], ["O", 0.0081, 0.0012, 0.9642], ["Zn", 0.9773, 0.6187, 0.8458], ["O", 0.1571, 0.337, 0.9643], ["O", 0.5334, 0.9542, 0.7141], ["O", 0.3338, 0.1622, 0.6079], ["Zn", 0.9132, 0.1267, 0.7793], ["O", 0.5737, 0.3787, 0.9093], ["Zn", 0.5465, 0.549, 0.7336], ["Zn", 0.5174, 0.1784, 0.6304], ["Zn", 0.9948, 0.1675, 0.9466], ["O", 0.5403, 0.2565, 0.7094], ["Zn", 0.5496, 0.733, 0.8844], ["Zn", 0.6884, 0.2696, 0.6837], ["Zn", 0.8088, 0.8479, 0.8405], ["Zn", 0.2498, 0.6767, 0.8833], ["O", 0.9985, 0.9957, 0.6077], ["O", 0.4988, 0.9955, 0.8187], ["Al", 0.9573, 0.276, 0.7275], ["O", 0.5996, 0.9018, 0.7729], ["O", 0.3324, 0.6746, 0.609], ["Zn", 0.6249, 0.1949, 0.797], ["Zn", 0.7666, 0.5831, 0.8982], ["Zn", 0.2729, 0.4363, 0.8499], ["Zn", 0.3246, 0.8357, 0.6287], ["Zn", 0.2367, 0.4755, 0.6883], ["Zn", 0.1509, 0.8864, 0.6865], ["Zn", 0.715, 0.0247, 0.8991], ["O", 0.0077, 0.7547, 0.8143], ["O", 0.6785, 0.3403, 0.608], ["O", 0.927, 0.856, 0.7514], ["O", 0.1723, 0.3307, 0.6083], ["Zn", 0.217, 0.2861, 0.7352], ["O", 0.6952, 0.5107, 0.7533], ["Zn", 0.4919, 0.841, 0.9461], ["O", 0.8084, 0.1878, 0.8078], ["O", 0.1955, 0.3591, 0.8123], ["O", 0.3736, 0.4242, 0.7122], ["O", 0.3321, 0.4995, 0.6531], ["Zn", 0.3703, 0.968, 0.8495], ["O", 0.9887, 0.9363, 0.8624], ["O", 0.8251, 0.6684, 0.9655], ["Al", 0.6865, 0.0109, 0.6346], ["O", 0.0036, 0.5105, 0.966], ["Zn", 0.2517, 0.4908, 0.78], ["Zn", 0.5919, 0.7332, 0.7831], ["O", 0.3109, 0.8852, 0.6667], ["Zn", 0.5087, 0.3365, 0.947], ["O", 0.4992, 0.4949, 0.9662], ["O", 0.0017, 0.4921, 0.608], ["Zn", 0.6997, 0.3461, 0.7389], ["O", 0.8374, 0.17, 0.9666], ["O", 0.7661, 0.2257, 0.907], ["O", 0.8449, 0.4899, 0.8748], ["O", 0.7065, 0.9265, 0.861], ["Zn", 0.4417, 0.336, 0.6872], ["O", 0.6755, 0.1606, 0.6518], ["Zn", 0.1954, 0.0146, 0.946], ["Zn", 0.194, 0.1886, 0.7972], ["O", 0.963, 0.7039, 0.6951], ["O", 0.3746, 0.6285, 0.8643], ["Zn", 0.9599, 0.3896, 0.8913], ["O", 0.6873, 0.706, 0.9079], ["O", 0.2141, 0.0783, 0.9079], ["O", 0.3446, 0.1783, 0.9661], ["O", 0.6597, 0.83, 0.9651], ["O", 0.2469, 0.1647, 0.7598], ["Zn", 0.1627, 0.0078, 0.6285], ["Zn", 0.675, 0.5001, 0.6307], ["Al", 0.6417, 0.0185, 0.7442], ["O", 0.1718, 0.8473, 0.6086], ["O", 0.2373, 0.9132, 0.7259], ["O", 0.0421, 0.2997, 0.8658], ["Zn", 0.8598, 0.3311, 0.632], ["O", 0.2013, 0.8115, 0.8655], ["O", 0.715, 0.693, 0.6538], ["Zn", 0.6639, 0.296, 0.8838], ["Zn", 0.8847, 0.6711, 0.7372], ["Zn", 0.1103, 0.8914, 0.8891], ["O", 0.5947, 0.1492, 0.7574], ["O", 0.6639, 0.8497, 0.6095], ["O", 0.0142, 0.6117, 0.7514]]}, "structure_after_r2scan": {"lattice_angstrom": [[9.228, 5.328, 0.0], [-9.228, 5.328, 0.0], [0.0, 0.0, 47.767]], "sites_fractional": [["Si", 0.9996, 0.4977, 0.574], ["Si", 0.1649, 0.8325, 0.5742], ["Si", 0.9988, 0.9978, 0.5735], ["Si", 0.1654, 0.3296, 0.574], ["Si", 0.3307, 0.6654, 0.574], ["Si", 0.3324, 0.1639, 0.5734], ["Si", 0.5013, 0.5027, 0.5738], ["Si", 0.6653, 0.8345, 0.5742], ["Si", 0.4999, 0.9983, 0.5742], ["Si", 0.6695, 0.3344, 0.5737], ["Si", 0.8334, 0.6644, 0.5737], ["Si", 0.8317, 0.1626, 0.5743], ["C", 0.1657, 0.6662, 0.561], ["C", 0.3339, 0.9984, 0.5608], ["C", 0.1663, 0.1644, 0.5606], ["C", 0.3325, 0.4994, 0.5611], ["C", 0.4986, 0.832, 0.5611], ["C", 0.5005, 0.3336, 0.5614], ["C", 0.6669, 0.6685, 0.5609], ["C", 0.8323, 0.9982, 0.5607], ["C", 0.6659, 0.1654, 0.5611], ["C", 0.8339, 0.499, 0.5604], ["C", 0.9996, 0.8319, 0.5606], ["C", 0.9986, 0.3298, 0.561], ["Si", 0.1663, 0.6666, 0.5213], ["Si", 0.3336, 0.9996, 0.5212], ["Si", 0.1664, 0.1661, 0.5211], ["Si", 0.3331, 0.5, 0.5213], ["Si", 0.4997, 0.833, 0.5212], ["Si", 0.5001, 0.3334, 0.5214], ["Si", 0.6667, 0.6674, 0.5213], ["Si", 0.8331, 0.9995, 0.5212], ["Si", 0.6664, 0.1664, 0.5213], ["Si", 0.8335, 0.4998, 0.5211], ["Si", 1.0, 0.8329, 0.5212], ["Si", 0.9995, 0.3323, 0.5214], ["C", 0.1667, 0.5, 0.5079], ["C", 0.3333, 0.8333, 0.5079], ["C", 0.1667, 1.0, 0.5079], ["C", 0.3333, 0.3333, 0.5079], ["C", 0.5, 0.6667, 0.5079], ["C", 0.5, 0.1667, 0.5079], ["C", 0.6667, 0.5, 0.5079], ["C", 0.8333, 0.8333, 0.5079], ["C", 0.6667, 1.0, 0.5079], ["C", 0.8333, 0.3333, 0.5079], ["C", 0.0, 0.6667, 0.5079], ["C", 0.0, 0.1667, 0.5079], ["Si", 0.1667, 0.5, 0.4683], ["Si", 0.3333, 0.8333, 0.4683], ["Si", 0.1667, 1.0, 0.4683], ["Si", 0.3333, 0.3333, 0.4683], ["Si", 0.5, 0.6667, 0.4683], ["Si", 0.5, 0.1667, 0.4683], ["Si", 0.6667, 0.5, 0.4683], ["Si", 0.8333, 0.8333, 0.4683], ["Si", 0.6667, 1.0, 0.4683], ["Si", 0.8333, 0.3333, 0.4683], ["Si", 0.0, 0.6667, 0.4683], ["Si", 0.0, 0.1667, 0.4683], ["C", 0.1667, 0.6667, 0.4551], ["C", 0.3333, 0.0, 0.4551], ["C", 0.1667, 0.1667, 0.4551], ["C", 0.3333, 0.5, 0.4551], ["C", 0.5, 0.8333, 0.4551], ["C", 0.5, 0.3333, 0.4551], ["C", 0.6667, 0.6667, 0.4551], ["C", 0.8333, 0.0, 0.4551], ["C", 0.6667, 0.1667, 0.4551], ["C", 0.8333, 0.5, 0.4551], ["C", 0.0, 0.8333, 0.4551], ["C", 0.0, 0.3333, 0.4551], ["Si", 0.1667, 0.6667, 0.4156], ["Si", 0.3333, 0.0, 0.4156], ["Si", 0.1667, 0.1667, 0.4156], ["Si", 0.3333, 0.5, 0.4156], ["Si", 0.5, 0.8333, 0.4156], ["Si", 0.5, 0.3333, 0.4156], ["Si", 0.6667, 0.6667, 0.4156], ["Si", 0.8333, 0.0, 0.4156], ["Si", 0.6667, 0.1667, 0.4156], ["Si", 0.8333, 0.5, 0.4156], ["Si", 0.0, 0.8333, 0.4156], ["Si", 0.0, 0.3333, 0.4156], ["C", 1.0, 0.5, 0.4025], ["C", 0.1667, 0.8333, 0.4025], ["C", 0.0, 0.0, 0.4025], ["C", 0.1667, 0.3333, 0.4025], ["C", 0.3333, 0.6667, 0.4025], ["C", 0.3333, 0.1667, 0.4025], ["C", 0.5, 0.5, 0.4025], ["C", 0.6667, 0.8333, 0.4025], ["C", 0.5, 1.0, 0.4025], ["C", 0.6667, 0.3333, 0.4025], ["C", 0.8333, 0.6667, 0.4025], ["C", 0.8333, 0.1667, 0.4025], ["Si", 1.0, 0.5, 0.3629], ["Si", 0.1667, 0.8333, 0.3629], ["Si", 0.0, 0.0, 0.3629], ["Si", 0.1667, 0.3333, 0.3629], ["Si", 0.3333, 0.6667, 0.3629], ["Si", 0.3333, 0.1667, 0.3629], ["Si", 0.5, 0.5, 0.3629], ["Si", 0.6667, 0.8333, 0.3629], ["Si", 0.5, 1.0, 0.3629], ["Si", 0.6667, 0.3333, 0.3629], ["Si", 0.8333, 0.6667, 0.3629], ["Si", 0.8333, 0.1667, 0.3629], ["C", 0.1667, 0.6667, 0.3497], ["C", 0.3333, 0.0, 0.3497], ["C", 0.1667, 0.1667, 0.3497], ["C", 0.3333, 0.5, 0.3497], ["C", 0.5, 0.8333, 0.3497], ["C", 0.5, 0.3333, 0.3497], ["C", 0.6667, 0.6667, 0.3497], ["C", 0.8333, 0.0, 0.3497], ["C", 0.6667, 0.1667, 0.3497], ["C", 0.8333, 0.5, 0.3497], ["C", 0.0, 0.8333, 0.3497], ["C", 0.0, 0.3333, 0.3497], ["H", 0.1667, 0.6667, 0.3273], ["H", 0.3333, 0.0, 0.3273], ["H", 0.1667, 0.1667, 0.3273], ["H", 0.3333, 0.5, 0.3273], ["H", 0.5, 0.8333, 0.3273], ["H", 0.5, 0.3333, 0.3273], ["H", 0.6667, 0.6667, 0.3273], ["H", 0.8333, 0.0, 0.3273], ["H", 0.6667, 0.1667, 0.3273], ["H", 0.8333, 0.5, 0.3273], ["H", 0.0, 0.8333, 0.3273], ["H", 0.0, 0.3333, 0.3273], ["Si", 0.9993, 0.5013, 0.9999], ["Si", 0.1663, 0.8338, 0.9994], ["Si", 0.9998, 0.9978, 0.9999], ["Si", 0.1649, 0.3344, 0.999], ["Si", 0.3341, 0.6693, 0.9989], ["Si", 0.3346, 0.1687, 0.0003], ["Si", 0.4965, 0.4981, 0.0008], ["Si", 0.6647, 0.8354, 0.9991], ["Si", 0.5025, 0.0046, 0.9987], ["Si", 0.6688, 0.3347, 0.0005], ["Si", 0.8286, 0.6678, 0.0001], ["Si", 0.834, 0.1678, 0.0005], ["C", 0.1674, 0.668, 0.0125], ["C", 0.3337, 0.0007, 0.0123], ["C", 0.1659, 0.1676, 0.0123], ["C", 0.3309, 0.5007, 0.0125], ["C", 0.4994, 0.836, 0.0122], ["C", 0.5008, 0.334, 0.0135], ["C", 0.6631, 0.6679, 0.013], ["C", 0.8335, 0.9995, 0.0125], ["C", 0.6676, 0.1678, 0.0133], ["C", 0.8335, 0.5027, 0.0129], ["C", 0.999, 0.8325, 0.013], ["C", 0.0, 0.3349, 0.013], ["Si", 0.167, 0.667, 0.0523], ["Si", 0.3335, 0.9997, 0.0523], ["Si", 0.1663, 0.1669, 0.0524], ["Si", 0.3324, 0.5, 0.0524], ["Si", 0.4997, 0.8338, 0.0522], ["Si", 0.5002, 0.3332, 0.0529], ["Si", 0.666, 0.6671, 0.0526], ["Si", 0.8332, 0.9995, 0.0524], ["Si", 0.6666, 0.1666, 0.0527], ["Si", 0.8335, 0.5005, 0.0526], ["Si", 0.9998, 0.833, 0.0526], ["Si", 0.0002, 0.3338, 0.0526], ["C", 0.1667, 0.5, 0.0658], ["C", 0.3333, 0.8333, 0.0658], ["C", 0.1667, 1.0, 0.0658], ["C", 0.3333, 0.3333, 0.0658], ["C", 0.5, 0.6667, 0.0658], ["C", 0.5, 0.1667, 0.0658], ["C", 0.6667, 0.5, 0.0658], ["C", 0.8333, 0.8333, 0.0658], ["C", 0.6667, 1.0, 0.0658], ["C", 0.8333, 0.3333, 0.0658], ["C", 0.0, 0.6667, 0.0658], ["C", 0.0, 0.1667, 0.0658], ["Si", 0.1667, 0.5, 0.1054], ["Si", 0.3333, 0.8333, 0.1054], ["Si", 0.1667, 1.0, 0.1054], ["Si", 0.3333, 0.3333, 0.1054], ["Si", 0.5, 0.6667, 0.1054], ["Si", 0.5, 0.1667, 0.1054], ["Si", 0.6667, 0.5, 0.1054], ["Si", 0.8333, 0.8333, 0.1054], ["Si", 0.6667, 1.0, 0.1054], ["Si", 0.8333, 0.3333, 0.1054], ["Si", 0.0, 0.6667, 0.1054], ["Si", 0.0, 0.1667, 0.1054], ["C", 0.1667, 0.6667, 0.1186], ["C", 0.3333, 0.0, 0.1186], ["C", 0.1667, 0.1667, 0.1186], ["C", 0.3333, 0.5, 0.1186], ["C", 0.5, 0.8333, 0.1186], ["C", 0.5, 0.3333, 0.1186], ["C", 0.6667, 0.6667, 0.1186], ["C", 0.8333, 0.0, 0.1186], ["C", 0.6667, 0.1667, 0.1186], ["C", 0.8333, 0.5, 0.1186], ["C", 0.0, 0.8333, 0.1186], ["C", 0.0, 0.3333, 0.1186], ["Si", 0.1667, 0.6667, 0.1581], ["Si", 0.3333, 0.0, 0.1581], ["Si", 0.1667, 0.1667, 0.1581], ["Si", 0.3333, 0.5, 0.1581], ["Si", 0.5, 0.8333, 0.1581], ["Si", 0.5, 0.3333, 0.1581], ["Si", 0.6667, 0.6667, 0.1581], ["Si", 0.8333, 0.0, 0.1581], ["Si", 0.6667, 0.1667, 0.1581], ["Si", 0.8333, 0.5, 0.1581], ["Si", 0.0, 0.8333, 0.1581], ["Si", 0.0, 0.3333, 0.1581], ["C", 1.0, 0.5, 0.1712], ["C", 0.1667, 0.8333, 0.1712], ["C", 0.0, 0.0, 0.1712], ["C", 0.1667, 0.3333, 0.1712], ["C", 0.3333, 0.6667, 0.1712], ["C", 0.3333, 0.1667, 0.1712], ["C", 0.5, 0.5, 0.1712], ["C", 0.6667, 0.8333, 0.1712], ["C", 0.5, 1.0, 0.1712], ["C", 0.6667, 0.3333, 0.1712], ["C", 0.8333, 0.6667, 0.1712], ["C", 0.8333, 0.1667, 0.1712], ["Si", 1.0, 0.5, 0.2108], ["Si", 0.1667, 0.8333, 0.2108], ["Si", 0.0, 0.0, 0.2108], ["Si", 0.1667, 0.3333, 0.2108], ["Si", 0.3333, 0.6667, 0.2108], ["Si", 0.3333, 0.1667, 0.2108], ["Si", 0.5, 0.5, 0.2108], ["Si", 0.6667, 0.8333, 0.2108], ["Si", 0.5, 1.0, 0.2108], ["Si", 0.6667, 0.3333, 0.2108], ["Si", 0.8333, 0.6667, 0.2108], ["Si", 0.8333, 0.1667, 0.2108], ["C", 0.1667, 0.6667, 0.224], ["C", 0.3333, 0.0, 0.224], ["C", 0.1667, 0.1667, 0.224], ["C", 0.3333, 0.5, 0.224], ["C", 0.5, 0.8333, 0.224], ["C", 0.5, 0.3333, 0.224], ["C", 0.6667, 0.6667, 0.224], ["C", 0.8333, 0.0, 0.224], ["C", 0.6667, 0.1667, 0.224], ["C", 0.8333, 0.5, 0.224], ["C", 0.0, 0.8333, 0.224], ["C", 0.0, 0.3333, 0.224], ["H", 0.1667, 0.6667, 0.2464], ["H", 0.3333, 0.0, 0.2464], ["H", 0.1667, 0.1667, 0.2464], ["H", 0.3333, 0.5, 0.2464], ["H", 0.5, 0.8333, 0.2464], ["H", 0.5, 0.3333, 0.2464], ["H", 0.6667, 0.6667, 0.2464], ["H", 0.8333, 0.0, 0.2464], ["H", 0.6667, 0.1667, 0.2464], ["H", 0.8333, 0.5, 0.2464], ["H", 0.0, 0.8333, 0.2464], ["H", 0.0, 0.3333, 0.2464], ["O", 0.5186, 0.8834, 0.9026], ["Zn", 0.7063, 0.0119, 0.8335], ["Zn", 0.004, 0.3014, 0.8269], ["Zn", 0.6862, 0.8126, 0.6809], ["O", 0.1144, 0.0052, 0.667], ["O", 0.0009, 0.4008, 0.6602], ["Al", 0.7808, 0.6243, 0.6847], ["Zn", 0.4289, 0.8306, 0.7983], ["O", 0.955, 0.9916, 0.8069], ["O", 0.4766, 0.5274, 0.774], ["O", 0.0491, 0.5003, 0.831], ["O", 0.5279, 0.816, 0.6607], ["O", 0.7441, 0.4525, 0.6737], ["O", 0.8275, 0.6602, 0.6075], ["O", 0.3795, 0.3124, 0.8583], ["Zn", 0.1704, 0.5112, 0.9453], ["Zn", 0.8764, 0.8604, 0.9317], ["O", 0.1596, 0.8336, 0.9647], ["Al", 0.4362, 0.2133, 0.838], ["Zn", 0.3826, 0.2264, 0.8936], ["O", 0.8167, 0.1474, 0.6086], ["Zn", 0.052, 0.0902, 0.8811], ["Zn", 0.6292, 0.6517, 0.9479], ["O", 0.0757, 0.2445, 0.7024], ["Zn", 0.9832, 0.6568, 0.948], ["O", 0.4762, 0.312, 0.6502], ["O", 0.1138, 0.3617, 0.7521], ["O", 0.67, 0.332, 0.9661], ["O", 0.2893, 0.6712, 0.7803], ["O", 0.5805, 0.3072, 0.8142], ["O", 0.6868, 0.6752, 0.709], ["O", 0.7256, 0.6836, 0.8117], ["O", 0.8536, 0.334, 0.7159], ["O", 0.1118, 0.5133, 0.9074], ["O", 0.4943, 0.1469, 0.8674], ["Zn", 0.8359, 0.8316, 0.6268], ["O", 0.8139, 0.9862, 0.6578], ["Al", 0.4118, 0.8117, 0.6883], ["Zn", 0.152, 0.4757, 0.6309], ["Zn", 0.0022, 0.0996, 0.6735], ["O", 0.5064, 0.5111, 0.6085], ["Zn", 0.694, 0.1888, 0.9457], ["Zn", 0.0858, 0.6018, 0.7948], ["Zn", 0.6156, 0.4721, 0.7928], ["O", 0.3378, 0.6727, 0.964], ["Zn", 0.2065, 0.677, 0.7385], ["O", 0.9468, 0.736, 0.9153], ["O", 0.2939, 0.6476, 0.7064], ["Zn", 0.3349, 0.3389, 0.6292], ["Zn", 0.9555, 0.5029, 0.6855], ["O", 0.5172, 0.0147, 0.964], ["Zn", 0.9196, 0.7941, 0.792], ["O", 0.5042, 0.9937, 0.6096], ["O", 0.9151, 0.0441, 0.9139], ["O", 0.8363, 0.0985, 0.7436], ["Zn", 0.4805, 0.6545, 0.6331], ["O", 0.2861, 0.0759, 0.8205], ["Zn", 0.1158, 0.946, 0.7474], ["Zn", 0.4228, 0.0448, 0.7274], ["Zn", 0.1573, 0.8961, 0.8363], ["O", 0.0062, 0.9968, 0.9647], ["Zn", 0.9206, 0.5692, 0.8421], ["O", 0.1562, 0.3353, 0.964], ["O", 0.5325, 0.9298, 0.7156], ["O", 0.3305, 0.1571, 0.6081], ["Zn", 0.8692, 0.0588, 0.781], ["O", 0.5673, 0.3686, 0.9104], ["Zn", 0.5526, 0.5333, 0.7353], ["Zn", 0.5139, 0.1727, 0.63], ["Zn", 0.9951, 0.1628, 0.9474], ["O", 0.5398, 0.2247, 0.7102], ["Zn", 0.5396, 0.7227, 0.8823], ["Zn", 0.6969, 0.2489, 0.6847], ["Zn", 0.8411, 0.8473, 0.8399], ["Zn", 0.2062, 0.6211, 0.8739], ["O", 0.9958, 0.9923, 0.6078], ["O", 0.5095, 0.9702, 0.8258], ["Al", 0.9677, 0.2692, 0.7285], ["O", 0.6223, 0.8926, 0.7755], ["O", 0.3281, 0.6684, 0.609], ["Zn", 0.626, 0.1672, 0.7993], ["Zn", 0.7436, 0.5823, 0.8975], ["Zn", 0.2785, 0.4096, 0.8489], ["Zn", 0.3217, 0.83, 0.6289], ["Zn", 0.2518, 0.4587, 0.691], ["Zn", 0.145, 0.866, 0.6873], ["Zn", 0.7307, 0.0078, 0.8985], ["O", 0.0198, 0.7272, 0.8157], ["O", 0.6775, 0.3376, 0.6085], ["O", 0.9181, 0.8247, 0.7536], ["O", 0.1692, 0.3259, 0.6081], ["Zn", 0.2182, 0.2654, 0.7351], ["O", 0.698, 0.4859, 0.7545], ["Zn", 0.4878, 0.8444, 0.9435], ["O", 0.8131, 0.1713, 0.8097], ["O", 0.192, 0.3338, 0.8115], ["O", 0.3829, 0.4019, 0.7133], ["O", 0.319, 0.4875, 0.6535], ["Zn", 0.4342, 0.9437, 0.8672], ["O", 0.0139, 0.9136, 0.8618], ["O", 0.8186, 0.6717, 0.9656], ["Al", 0.6879, 0.0064, 0.6334], ["O", 0.0024, 0.5064, 0.9654], ["Zn", 0.2669, 0.4709, 0.7796], ["Zn", 0.6141, 0.7202, 0.7848], ["O", 0.3031, 0.8602, 0.6682], ["Zn", 0.506, 0.3324, 0.9481], ["O", 0.4904, 0.4878, 0.9664], ["O", 0.0009, 0.4908, 0.6079], ["Zn", 0.6919, 0.3166, 0.7402], ["O", 0.8369, 0.1672, 0.9662], ["O", 0.7689, 0.2103, 0.9062], ["O", 0.7975, 0.4869, 0.8715], ["O", 0.715, 0.8983, 0.8618], ["Zn", 0.4626, 0.3233, 0.6881], ["O", 0.6639, 0.1443, 0.6517], ["Zn", 0.1918, 0.0109, 0.9464], ["Zn", 0.1716, 0.1453, 0.8005], ["O", 0.9592, 0.6817, 0.6984], ["O", 0.3689, 0.6066, 0.8617], ["Zn", 0.9715, 0.329, 0.8946], ["O", 0.6707, 0.7049, 0.9093], ["O", 0.2048, 0.0641, 0.9072], ["O", 0.3402, 0.1737, 0.9659], ["O", 0.6575, 0.8324, 0.9642], ["O", 0.2167, 0.1347, 0.7613], ["Zn", 0.1585, 0.9998, 0.6283], ["Zn", 0.6709, 0.4976, 0.6313], ["Al", 0.644, 0.9998, 0.7452], ["O", 0.1703, 0.8418, 0.6086], ["O", 0.2329, 0.8882, 0.7271], ["O", 0.054, 0.2609, 0.8664], ["Zn", 0.8499, 0.3257, 0.6302], ["O", 0.2262, 0.8122, 0.868], ["O", 0.7299, 0.6865, 0.6554], ["Zn", 0.6706, 0.2951, 0.8854], ["Zn", 0.8919, 0.6411, 0.7405], ["Zn", 0.1067, 0.8571, 0.892], ["O", 0.5891, 0.1209, 0.7596], ["O", 0.6629, 0.846, 0.6095], ["O", 0.0271, 0.597, 0.7573]]}, "definitions": "The barrier for holes is the channel's valence edge less the insulator's, and that for electrons is the insulator's conduction edge less the channel's. By our own rule, the glass's valence edge passes over one filled level for every 20 anions, which in oxides usually puts it 0.2 to 0.7 eV under the highest, and with nitrogen can put it further. Its conduction edge passes over up to as many empty levels that are spread over fewer than ten atoms.", "run_times": ["r²SCAN and HSE06 on the channel's crystal (8 atoms): 8 s on 16 vCPUs (Intel Xeon).", "melt, quench and vibrations of the glass with PET-MAD, 6 runs (131 atoms): 2,830 to 7,394 s each on 4 vCPUs (AMD EPYC).", "r²SCAN relaxation of the glass in the DFT code, 6 runs (131 atoms): 247 to 919 s each on 16 vCPUs (AMD EPYC).", "levels of the glass in the DFT code, once with HSE06 and twice with dielectric-dependent PBE0, 6 runs (131 atoms): 426 to 666 s each on 16 vCPUs (AMD EPYC).", "melt and quench of the insulator on the channel with PET-MAD, 10 runs (309 atoms): 797 to 2,002 s each on 16 vCPUs (AMD EPYC, Intel Xeon).", "r²SCAN relaxation of the stack in the DFT code, 10 runs (405 atoms): 226 to 1,114 s each on 16 vCPUs (AMD EPYC, Intel Xeon)."]}